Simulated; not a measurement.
{"formula": "Ta3V3Rh2", "space_group": "R32", "property": "relaxed structure and formation energy", "method": {"name": "r²SCAN", "program": "dft", "known_error": "On alloys and other crystals with few anions or none in our tests, it missed measured formation enthalpies by 0.05 eV per atom and volumes by 1.5% on average. Its competing phases and elements may have used any of our builds. Put on one zero, their energies agreed within 0.13 meV per atom in nine of ten, but about one magnetic run in fifty ended in another state."}, "notes": ["A learned potential took the relaxation's first steps, and DFT finished it. No distortion of lower symmetry was looked for, except any that an order of spins or orbitals brings, so the crystal may be unstable against one.", "The values with spin–orbit coupling rest on a further run, with no atom moved. All the others leave it out.", "The hull is built from a list of measured and predicted phases of these elements, in the same method. Most of those were relaxed by a learned potential and then loosely by DFT, which in a few left the potential's cell as it was.", "In our tests the cohesive energies of 22 transition metals missed by 0.4 eV per atom on average, and a compound carries its elements' errors in proportion.", "The states at the Fermi level are averaged over about 0.1 eV.", "The formation energy is relative to bcc Ta, bcc V and fcc Rh.", "Our list of phases has no other structure of this formula, so none was compared."], "structure": {"cell": {"a": 6.997, "c": 8.612}, "sites": [["Ta", "9d", 0.2533, 0, 0], ["V", "9e", 0.7534, 0, 0.5], ["Rh", "6c", 0, 0, 0.2515]], "relaxed_in": "r²SCAN", "before_relaxation": {"source": "a calculated one from the Open Quantum Materials Database", "space_group": "R32", "cell": {"a": 7.022, "c": 8.638}, "sites": [["Ta", "9d", 0.2533, 0, 0], ["V", "9e", 0.7529, 0, 0.5], ["Rh", "6c", 0, 0, 0.2526]]}}, "values": {"formation_energy_eV_per_atom": -0.341, "energy_above_hull_meV_per_atom": 26, "cohesive_energy_eV_per_atom": 6.44, "band_gap_eV": 0.0, "states_at_fermi_level_per_eV_per_atom": 0.47, "unenhanced_sommerfeld_coefficient_mJ_per_K2_per_mol_of_atoms": 1.12, "density_g_per_cm3": 12.3, "volume_Å3_per_atom": 15.21, "magnetic_order": "none", "formation_energy_with_spin_orbit_eV_per_atom": -0.346, "band_gap_with_spin_orbit_eV": 0.0, "states_at_fermi_level_with_spin_orbit_per_eV_per_atom": 0.49, "dimensions_of_bonding": 3, "is_polar": false, "nearest_neighbours_Å": {"Ta–V": 2.48, "V–Rh": 2.75}, "neighbours": {"Ta": "6 V (2 at 2.48, 2 at 3.01 and 2 at 3.06 Å), 4 Rh (2 at 2.75 and 2 at 2.80 Å) and 4 Ta (2 at 3.03 and 2 at 3.07 Å)", "V": "6 Ta (2 at 2.48, 2 at 3.01 and 2 at 3.06 Å), 4 Rh (2 at 2.75 and 2 at 2.79 Å) and 4 V (2 at 2.99 and 2 at 3.06 Å)", "Rh": "6 V (3 at 2.75 and 3 at 2.79 Å) and 6 Ta (3 at 2.75 and 3 at 2.80 Å) [icosahedron]"}, "lowest_mixture_of_other_formulas": [{"formula": "Ta2V3Rh", "space_group": "P6_3/mmc", "share_of_atoms": 0.75, "formation_energy_eV_per_atom": -0.314, "structure_is_by_analogy": true}, {"formula": "TaRh2", "space_group": "I4_1/amd", "share_of_atoms": 0.15, "formation_energy_eV_per_atom": -0.633, "structure_is_from": "our own calculations"}, {"formula": "Ta3Rh", "space_group": "Pm-3n", "share_of_atoms": 0.1, "formation_energy_eV_per_atom": -0.364, "structure_is_by_analogy": true}], "energy_above_that_mixture_meV_per_atom": 26}, "notes_on_the_results": {"notes": ["No lower state came from starting with parallel or opposed spins."]}, "run_times": {"relaxation_and_ground_state": ["The learned potential PET-OMat, first guess at the structure, which DFT may not use (8 atoms): 9 s on 4 vCPUs (AMD EPYC).", "r²SCAN single point, 8 runs: from 10 s (8 atoms, 256 k-points, light settings) to 40 s (16 atoms, 128 k-points, spin-polarised, light settings) on 4 vCPUs (AMD EPYC), summing to 3.0 min.", "r²SCAN single point, 3 runs (16 atoms, 128 k-points, spin-polarised, light settings): 22 to 25 s each on 16 vCPUs (AMD EPYC), summing to 71 s.", "r²SCAN relaxation (8 atoms, 500 k-points, 5 steps): 15 s on 16 vCPUs (AMD EPYC).", "r²SCAN single point with band energies (8 atoms, 500 k-points, bands at 213 k-points): 14 s on 16 vCPUs (AMD EPYC).", "r²SCAN single point with density of states (8 atoms, 175 k-points, 1,400-point k-mesh for the density of states): 19 s on 4 vCPUs (AMD EPYC).", "r²SCAN+SOC single point with density of states (8 atoms, 175 k-points, 1,400-point k-mesh for the density of states): 23 s on 16 vCPUs (AMD EPYC).", "Together these used 47 vCPU-minutes."]}}